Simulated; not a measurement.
{"formula": "HfO2", "space_group": "Pnma", "property": "shifts of the vibrations at Γ with pressure", "method": {"name": "harmonic modes at Γ, from force constants by perturbation theory in r²SCAN, in cells with 2% less and more volume, with the shape and atoms relaxed", "program": "The DFT code, with our own scripts for the modes and their slopes", "known_error": "In our tests on 14 insulators without moments, half of 62 measured slopes, all under 10 cm⁻¹ per GPa, were met within 0.4, and nine in ten within 1.1."}, "notes": ["A Grüneisen parameter is −d ln ν/d ln V, and a slope is that times the frequency over the bulk modulus, both at zero pressure and 0 K.", "In our tests, two codes' Grüneisen parameters differed by up to 0.15 for lines above 170 cm⁻¹, and mostly by up to 0.4 for those from 90 to 150, and none under 90 was compared. For a line near 90 cm⁻¹ that pressure softens fast, they were −5.9 and −4.4.", "Polar modes are taken at their transverse frequencies.", "The values leave out spin–orbit coupling.", "The remaining notes are on the crystal's structure and ground state.", "The gap in r²SCAN is typically 20 to 30% too narrow, by our tests."], "structure": {"cell": {"a": 5.541, "b": 3.317, "c": 6.468}, "sites": [["Hf", "4c", 0.2479, 0.25, 0.109], ["O", "4c", 0.3602, 0.25, 0.4244], ["O", "4c", 0.4775, 0.25, 0.8404]], "relaxed_in": "r²SCAN", "starting_structure": "a calculated one from the Materials Project"}, "values": {"highest_mode_slope_cm-1_per_GPa": 3.0, "highest_mode_gruneisen_parameter": 1.06, "least_gruneisen_parameter_of_modes_from_50_cm-1": null, "modes": [{"frequency_cm-1": 83, "symmetry": "Au", "allowed_in": "neither Raman nor infrared", "gruneisen_parameter": 3.2, "slope_cm-1_per_GPa": 1.1, "kinetic_energy_and_motion": "Hf 94%"}, {"frequency_cm-1": 108, "symmetry": "B3g", "allowed_in": "Raman", "gruneisen_parameter": 2.1, "slope_cm-1_per_GPa": 0.9, "kinetic_energy_and_motion": "Hf 99%"}, {"frequency_cm-1": 118, "symmetry": "Ag", "allowed_in": "Raman", "gruneisen_parameter": 1.8, "slope_cm-1_per_GPa": 0.8, "kinetic_energy_and_motion": "Hf 96%"}, {"frequency_cm-1": 121, "symmetry": "B1g", "allowed_in": "Raman", "gruneisen_parameter": 2.4, "slope_cm-1_per_GPa": 1.2, "kinetic_energy_and_motion": "Hf 99%"}, {"frequency_cm-1": 124, "symmetry": "B1u", "allowed_in": "infrared", "gruneisen_parameter": 5.4, "slope_cm-1_per_GPa": 2.7, "kinetic_energy_and_motion": "Hf 76%, O 24%"}, {"frequency_cm-1": 164, "symmetry": "B3u", "allowed_in": "infrared", "gruneisen_parameter": 4.0, "slope_cm-1_per_GPa": 2.6, "kinetic_energy_and_motion": "Hf 66%, O 34%"}, {"frequency_cm-1": 176, "symmetry": "Ag", "allowed_in": "Raman", "gruneisen_parameter": 1.29, "slope_cm-1_per_GPa": 0.9, "kinetic_energy_and_motion": "Hf 99%"}, {"frequency_cm-1": 211, "symmetry": "B2g", "allowed_in": "Raman", "gruneisen_parameter": 1.99, "slope_cm-1_per_GPa": 1.7, "kinetic_energy_and_motion": "Hf 93%"}, {"frequency_cm-1": 255, "symmetry": "B2g", "allowed_in": "Raman", "gruneisen_parameter": 0.97, "slope_cm-1_per_GPa": 1.0, "kinetic_energy_and_motion": "Hf 97%"}, {"frequency_cm-1": 262, "symmetry": "B1u", "allowed_in": "infrared", "gruneisen_parameter": 2.52, "slope_cm-1_per_GPa": 2.7, "kinetic_energy_and_motion": "O 70%, Hf 30%"}, {"frequency_cm-1": 264, "symmetry": "B2u", "allowed_in": "infrared", "gruneisen_parameter": 3.16, "slope_cm-1_per_GPa": 3.4, "kinetic_energy_and_motion": "O 87%; stretches Hf–O"}, {"frequency_cm-1": 307, "symmetry": "B3u", "allowed_in": "infrared", "gruneisen_parameter": 1.8, "slope_cm-1_per_GPa": 2.2, "kinetic_energy_and_motion": "O 61%, Hf 39%"}, {"frequency_cm-1": 317, "symmetry": "Au", "allowed_in": "neither Raman nor infrared", "gruneisen_parameter": 1.82, "slope_cm-1_per_GPa": 2.3, "kinetic_energy_and_motion": "O 97%; stretches Hf–O"}, {"frequency_cm-1": 361, "symmetry": "Ag", "allowed_in": "Raman", "gruneisen_parameter": 1.99, "slope_cm-1_per_GPa": 2.9, "kinetic_energy_and_motion": "O 97%"}, {"frequency_cm-1": 375, "symmetry": "B2g", "allowed_in": "Raman", "gruneisen_parameter": 1.93, "slope_cm-1_per_GPa": 2.9, "kinetic_energy_and_motion": "O 93%"}, {"frequency_cm-1": 381, "symmetry": "B3u", "allowed_in": "infrared", "gruneisen_parameter": 1.48, "slope_cm-1_per_GPa": 2.3, "kinetic_energy_and_motion": "O 93%; stretches Hf–O"}, {"frequency_cm-1": 392, "symmetry": "B1g", "allowed_in": "Raman", "gruneisen_parameter": null, "slope_cm-1_per_GPa": null, "kinetic_energy_and_motion": "O 99%"}, {"frequency_cm-1": 409, "symmetry": "B1u", "allowed_in": "infrared", "gruneisen_parameter": 1.6, "slope_cm-1_per_GPa": 2.6, "kinetic_energy_and_motion": "O 92%; stretches Hf–O"}, {"frequency_cm-1": 428, "symmetry": "B3g", "allowed_in": "Raman", "gruneisen_parameter": 0.81, "slope_cm-1_per_GPa": 1.4, "kinetic_energy_and_motion": "O 100%"}, {"frequency_cm-1": 456, "symmetry": "Ag", "allowed_in": "Raman", "gruneisen_parameter": 0.78, "slope_cm-1_per_GPa": 1.4, "kinetic_energy_and_motion": "O 100%; stretches Hf–O"}, {"frequency_cm-1": 481, "symmetry": "Au", "allowed_in": "neither Raman nor infrared", "gruneisen_parameter": 1.97, "slope_cm-1_per_GPa": 3.8, "kinetic_energy_and_motion": "O 98%; stretches Hf–O"}, {"frequency_cm-1": 522, "symmetry": "B3u", "allowed_in": "infrared", "gruneisen_parameter": 1.42, "slope_cm-1_per_GPa": 3.0, "kinetic_energy_and_motion": "O 98%"}, {"frequency_cm-1": 548, "symmetry": "B2u", "allowed_in": "infrared", "gruneisen_parameter": 1.58, "slope_cm-1_per_GPa": 3.5, "kinetic_energy_and_motion": "O 98%; stretches Hf–O"}, {"frequency_cm-1": 561, "symmetry": "B2g", "allowed_in": "Raman", "gruneisen_parameter": 1.12, "slope_cm-1_per_GPa": 2.5, "kinetic_energy_and_motion": "O 100%"}, {"frequency_cm-1": 570, "symmetry": "Ag", "allowed_in": "Raman", "gruneisen_parameter": 1.49, "slope_cm-1_per_GPa": 3.4, "kinetic_energy_and_motion": "O 99%; stretches Hf–O"}, {"frequency_cm-1": 578, "symmetry": "B2g", "allowed_in": "Raman", "gruneisen_parameter": 0.61, "slope_cm-1_per_GPa": 1.4, "kinetic_energy_and_motion": "O 98%; stretches Hf–O"}, {"frequency_cm-1": 610, "symmetry": "B1u", "allowed_in": "infrared", "gruneisen_parameter": 1.62, "slope_cm-1_per_GPa": 4.0, "kinetic_energy_and_motion": "O 99%; stretches Hf–O"}, {"frequency_cm-1": 611, "symmetry": "B3g", "allowed_in": "Raman", "gruneisen_parameter": 1.62, "slope_cm-1_per_GPa": 4.0, "kinetic_energy_and_motion": "O 99%; stretches Hf–O"}, {"frequency_cm-1": 612, "symmetry": "B1g", "allowed_in": "Raman", "gruneisen_parameter": 1.47, "slope_cm-1_per_GPa": 3.6, "kinetic_energy_and_motion": "O 100%; stretches Hf–O"}, {"frequency_cm-1": 636, "symmetry": "Ag", "allowed_in": "Raman", "gruneisen_parameter": 1.2, "slope_cm-1_per_GPa": 3.1, "kinetic_energy_and_motion": "O 100%; stretches Hf–O"}, {"frequency_cm-1": 654, "symmetry": "B1u", "allowed_in": "infrared", "gruneisen_parameter": 0.77, "slope_cm-1_per_GPa": 2.0, "kinetic_energy_and_motion": "O 100%; stretches Hf–O"}, {"frequency_cm-1": 665, "symmetry": "B2g", "allowed_in": "Raman", "gruneisen_parameter": 1.59, "slope_cm-1_per_GPa": 4.3, "kinetic_energy_and_motion": "O 99%; stretches Hf–O"}, {"frequency_cm-1": 706, "symmetry": "B3u", "allowed_in": "infrared", "gruneisen_parameter": 1.06, "slope_cm-1_per_GPa": 3.0, "kinetic_energy_and_motion": "O 98%; stretches Hf–O"}], "bulk_modulus_GPa": 248, "percent_change_of_axes_for_1_percent_of_volume": {"a": 0.22, "b": 0.45, "c": 0.33}}, "measured": ["Measured: bulk modulus 340 GPa (PbCl2 type)."], "ground_state": {"method": "r²SCAN", "program": "dft", "energy_above_hull_meV_per_atom": 116, "magnetic_order": "none"}, "notes_on_the_results": {"notes": ["The line at 392 cm⁻¹ moves too unevenly on the two sides to have a single slope. Squeezing and stretching give Grüneisen parameters of 0.91 and 0.50. Any other figure for such a line is the mean of the two sides', and counts as no value.", "A separate calculation of its harmonic spectrum, by frozen waves, found no imaginary mode at its own wavevectors.", "The remaining notes are on the crystal's structure and ground state.", "The crystal lies 116 meV per atom above another structure of this formula, a measured one (COD 1528988) in space group P2_1/c."]}, "run_times": {"this_property": ["r²SCAN relaxation in a fixed cell, 8 runs (12 atoms, 320 k-points): from 7 s (2 steps) to 18 s (4 steps) on 16 vCPUs (AMD EPYC), summing to 1.8 min.", "r²SCAN DFPT Γ-point phonons with their ground state, 3 runs (12 atoms, 72 k-points): 17 to 20 s each on 16 vCPUs (AMD EPYC), summing to 56 s.", "Together these used 44 vCPU-minutes."]}}